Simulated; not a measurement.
{"formula": "Ba3CrS5", "space_group": "P6_3/mcm", "property": "surface energy and work function", "of": {"face": "(1 1 -2 2)", "termination": "BaS2, with 2 Ba at 0.41 Å beneath it as cut"}, "method": {"name": "r²SCAN on a slab", "program": "dft", "known_error": "In our r²SCAN tests on four faces of Fe and Ni, work functions were 0.25 to 1.0 eV too low, and Fe's mean surface energy matched measurement; other magnets' are untested."}, "notes": ["The slab was started in the crystal's magnetic order, and no other was tried at the face.", "The surface stress is rough: in our test on one face of a metal, it went from 0.8 to 1.9 N/m with the mesh and the thickness.", "The moments are sizes, for each element's outermost atoms, however deep those lie. Each is within a sphere whose radius is about 0.4 of its atom's shortest bond, so a change in that bond at the face changes the value by that alone.", "The slab is bare and stoichiometric. A learned potential (PET-OMat) chose its cut and starting positions, from which r²SCAN relaxed it, with its middle held. A reconstruction may have been missed, and no other thickness was tried.", "The remaining notes are on the crystal's structure and ground state.", "Without a U, r²SCAN can turn an insulating sulfide or selenide with moments into a metal, as r²SCAN did GaV₄S₈ in our tests, though most such metals had no gap in HSE06 either.", "r²SCAN can give a metal moments that are too large, or that the real one lacks, and can choose the wrong order."], "caution": "Some of these results are doubtful; see the notes after them.", "values": {"surface_energy_J_per_m2": 0.5, "work_function_eV": null, "tensile_surface_stress_averaged_over_directions_N_per_m": 0.4, "outer_atoms_move_out_from_slab_middle_A": {"Ba": 0.05, "S": -0.34}, "moment_within_spheres_of_topmost_atoms_μB": {"Cr": {"least": 2.08, "greatest": 2.51}}, "their_moment_within_spheres_in_the_crystal_μB": {"Cr": 2.72}}, "structure": {"cell": {"a": 9.222, "c": 6.099}, "sites": [["Ba", "6g", 0.3813, 0, 0.25], ["Cr", "2b", 0, 0, 0], ["S", "4d", "1/3", "2/3", 0], ["S", "6g", 0.7899, 0, 0.25]], "relaxed_in": "r²SCAN", "starting_structure": "a measured one from the Crystallography Open Database", "slab": {"atoms": 90, "thickness_A": 12.7, "surface_cell": {"a": 11.06, "b": 15.97, "gamma": 90.0}}}, "ground_state": {"method": "r²SCAN", "program": "dft", "energy_above_hull_meV_per_atom": 73, "magnetic_order": "ferrimagnetic"}, "notes_on_the_results": {"notes": ["The crystal has next to no gap, but the slab has one of 0.39 eV, and its Fermi level is taken at the middle of that. So its levels are unreliable, and aren't given as values.", "Relaxed in a learned potential, the crystal itself gains a little by distorting, which may have lowered this surface energy by up to 0.03 J/m².", "The cut breaks 15.9 Ba–S (3.05 to 3.43 Å), 3.4 Cr–S (2.47 Å) and 1.1 Cr–Cr (3.05 Å) bonds per nm², besides 2.3 S–S (3.05 Å) and 1.1 Ba–S (3.77 Å) contacts, for the two new faces together.", "The remaining notes are on the crystal's structure and ground state.", "The crystal's relaxation began in space group P6_3cm with 18 atoms in the primitive cell, and ended within 0.03 Å of the higher symmetry of space group P6_3/mcm."]}, "run_times": {"this_property": ["The learned potential PET-OMat, first guess at the structure, which DFT may not use (18 atoms): 9 s on 4 vCPUs (AMD EPYC).", "The learned potential PET-OMat, screening and relaxations of candidate slabs, 4 runs (at most 96 atoms): from 82 s (1 face) to 6.2 min (12 faces) on 16 vCPUs (AMD EPYC), summing to 11 min.", "r²SCAN relaxation in a fixed cell, 4 runs (spin-polarised, cell with vacuum): from 80 s (36 atoms, 24 k-points, 4 steps) to 7.0 min (54 atoms, 18 k-points, 10 steps) on 16 vCPUs (AMD EPYC), summing to 18 min.", "r²SCAN single point, 7 runs (spin-polarised): from 2.4 min (36 atoms, 54 k-points, cell with vacuum) to 6.7 min (90 atoms, 20 k-points, cell with vacuum) on 16 vCPUs (AMD EPYC), summing to 27 min.", "r²SCAN single point with band energies (90 atoms, 20 k-points, bands at 12 k-points, spin-polarised, cell with vacuum): 9.8 min on 16 vCPUs (AMD EPYC).", "Together these used 18 vCPU-hours.", "These runs were for 4 cuts of its faces together."]}}